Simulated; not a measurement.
{"formula": "Tl2SeCl2F4", "space_group": "I4/mmm", "property": "spin–orbit splittings at the band edges", "method": {"name": "r²SCAN with spin–orbit coupling", "program": "dft", "known_error": "In our tests on 11 semiconductors with no atom heavier than tellurium, r²SCAN's split-off energies were typically 5% under the measured ones (in Carrier and Wei, arXiv:cond-mat/0403409), while its gaps are usually too narrow, and its spin splittings have had only one test against measurement (Sakano et al., arXiv:1205.3005)."}, "notes": ["The bands, and so the gap, were made self-consistent with spin–orbit coupling, with no atom moved.", "The crystal has an inversion, which with time reversal keeps every level twofold, so no band's spins are split.", "Coordinates of k are in the reciprocal axes of the conventional cell.", "The remaining notes are on the crystal's structure and ground state.", "Without spin–orbit coupling, the gap in r²SCAN of a halide of Tl or Pb is typically about 10% too narrow."], "structure": {"cell": {"a": 6.624, "c": 8.526}, "sites": [["Tl", "4d", 0, 0.5, 0.25], ["Se", "2a", 0, 0, 0], ["Cl", "4e", 0, 0, 0.2869], ["F", "8h", 0.206, 0.206, 0]], "relaxed_in": "r²SCAN", "starting_structure": "a calculated one from the Alexandria database"}, "values": {"r²SCAN_gap_without_the_coupling_eV": 2.83, "r²SCAN_gap_with_the_coupling_eV": 2.81, "valence_top_at": "near k = (0.02, 0, 0.69)", "conduction_bottom_at": "zone-boundary point k = (0.5, 0, 0.5)", "valence_spin_splitting_meV": 0, "valence_spin_splitting_coefficient_α_eV_Å": 0, "conduction_spin_splitting_meV": 0, "conduction_spin_splitting_coefficient_α_eV_Å": 0}, "ground_state": {"method": "r²SCAN", "program": "dft", "energy_above_hull_meV_per_atom": 67, "magnetic_order": "none"}, "notes_on_the_results": {"notes": ["Without the coupling, neither edge is a threefold level that lies clear of the other bands, so no split-off energy is given."]}, "run_times": {"this_property": ["r²SCAN+SOC single point with band energies (9 atoms, 75 k-points, with a search for the band edges over many further k-points): 12 s on 16 vCPUs (Intel Xeon)."]}}